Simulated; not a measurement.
{"formula": "Cs2BaNpF8", "space_group": "I-4m2", "property": "relaxed structure and formation energy", "method": {"name": "r²SCAN+U (U = 1 eV on Np)", "program": "dft", "known_error": "On 18 oxides and halides of Np and Pu in our tests, each left out of the fit of its elements' energies, it missed measured formation enthalpies by 0.04 eV per atom on average, but, partly against estimated enthalpies, it put some halides 0.05 to 0.27 too low."}, "notes": ["A learned potential took the relaxation's first steps, and DFT finished it. No distortion of lower symmetry was looked for, except any that an order of spins or orbitals brings, so the crystal may be unstable against one.", "The values with spin–orbit coupling rest on a further run, with no atom moved and the spins started along c. All the others leave it out.", "The hull is built from a list of measured and predicted phases of these elements, in the same method. Most of those were relaxed by a learned potential and then loosely by DFT, which in a few left the potential's cell as it was.", "The energies of the metals with a U, and of O₂, F₂ and Cl₂, each have a shift that is fitted to measured formation enthalpies.", "In our tests on halides, partly against estimated enthalpies, the method favoured trivalent Np too much, by up to 0.25 eV per atom, which bears on the energy above the hull.", "A label such as Cs1 counts that element's sites, in the structure's order.", "The formation energy is relative to bcc Cs, bcc Ba, Np's fitted energy and F₂'s fitted energy.", "Our list of phases has no other structure of this formula, so none was compared.", "The moments on neptunium are the spins alone, without the orbital moment, which opposes the spin and is usually as large or larger. The real moments on neptunium, and their order, may be quite different, or they may vanish.", "Neptunium has no stable isotope, so this crystal is radioactive.", "The formation energy isn't corrected for spin–orbit coupling.", "In our tests on NpO₂ and PuO₂, the gap in r²SCAN+U was 0.9 to 1.4 eV too narrow (against the measured gaps in McCleskey et al., J. Appl. Phys. 113, 013515, 2013).", "With spin–orbit coupling a gap in r²SCAN+U is usually too narrow, so it needn't be nearer the real one than the gap without.", "r²SCAN+U can choose the wrong magnetic order, or give one to a crystal that really has none."], "caution": "Some of these results are doubtful; see the notes after them.", "values": {"formation_energy_eV_per_atom": -3.724, "energy_above_hull_meV_per_atom": 25, "band_gap_eV": 2.64, "gap_is_direct": true, "least_direct_gap_eV": 2.64, "density_g_per_cm3": 5.4, "volume_Å3_per_atom": 20.3, "magnetic_order": "ferromagnetic", "kind_of_order_is_decided_in_this_method": false, "net_moment_μB_per_formula_unit": 3.0, "band_gap_with_spin_orbit_eV": 2.39, "dimensions_of_bonding": 3, "is_polar": false, "nearest_neighbours_Å": {"Np–F": 2.3, "Ba–F": 2.73, "Cs–F": 2.9}, "neighbours": {"Cs1": "8 F at 2.90 Å [distorted CsF₈ cube]", "Cs2": "8 F at 3.01 Å [distorted CsF₈ cube]", "Ba": "8 F at 2.73 Å [distorted BaF₈ cube]", "Np": "8 F at 2.30 Å [NpF₈ cube]", "F": "1 Np at 2.30 Å, 1 Ba at 2.73 Å and 2 Cs at 2.90 and 3.01 Å"}, "lowest_mixture_of_other_formulas": [{"formula": "Cs2NpF6", "space_group": "P-3m1", "share_of_atoms": 0.75, "formation_energy_eV_per_atom": -3.6, "structure_is_from": "OQMD"}, {"formula": "BaF2", "space_group": "Fm-3m", "share_of_atoms": 0.25, "formation_energy_eV_per_atom": -4.197, "structure_is_from": "the Materials Project"}], "energy_above_that_mixture_meV_per_atom": 25}, "structure": {"cell": {"a": 6.47, "c": 11.642}, "sites": [["Cs", "2a", 0, 0, 0], ["Cs", "2c", 0, 0.5, 0.25], ["Ba", "2b", 0, 0, 0.5], ["Np", "2d", 0, 0.5, 0.75], ["F", "16j", 0.1935, 0.2837, 0.6364]], "relaxed_in": "r²SCAN+U (U = 1 eV on Np)", "before_relaxation": {"source": "a calculated one from the Alexandria database", "space_group": "I-4m2", "cell": {"a": 6.516, "c": 11.816}, "sites": [["Cs", "2a", 0, 0, 0], ["Cs", "2c", 0, 0.5, 0.25], ["Ba", "2b", 0, 0, 0.5], ["Np", "2d", 0, 0.5, 0.75], ["F", "16j", 0.1938, 0.2846, 0.6371]]}}, "notes_on_the_results": {"notes": ["The lowest orders that were compared lie within 1 meV per magnetic atom of each other, so in this method the crystal would order only below about 10 K, if at all, unless other pairs of spins couple more strongly.", "Through its 8 F, Ba shares edges with 4 Np. Through its 8 F, Np shares edges with 4 Ba. That count leaves out Cs.", "The magnetic order is undecided, since the lowest states are too close to rank with confidence.", "Occupations of the f shells' natural orbitals, out of 1 for each spin, with U = 1 eV on Np: Np, majority 1.00 × 3, 0.11, 0.06 × 3 and minority 0.10, 0.05 × 3, 0.03 × 3. These 5f orbitals are found without spin–orbit coupling, which would mix them, so the real states are combinations of them.", "The electrons with a U may settle in several states, and this is the lowest that a search found in this cell.", "The band gap is direct, at the zone-boundary point k = (0, 0, 1). Both edges of the gap belong to the majority spin. The valence bands are as high at Γ, to within 0.01 eV. Here k is in the reciprocal axes of the conventional cell."]}, "run_times": {"relaxation_and_ground_state": ["The learned potential PET-OMat, first guess at the structure, which DFT may not use (12 atoms): 6 s on 4 vCPUs (Intel Xeon).", "r²SCAN+U single point, 10 runs: from 16 s (12 atoms, 3×3×3 k-mesh, light settings) to 1.7 min (12 atoms, 200 k-points, spin-polarised) on 4 vCPUs (Intel Xeon), summing to 6.5 min.", "r²SCAN+U single point, 2 runs (24 atoms, spin-polarised): 25 s (32 k-points, light settings) and 26 s (100 k-points) on 16 vCPUs (Intel Xeon).", "r²SCAN+U search for the lowest filling of the orbitals, 2 runs (12 atoms, 16 k-points, spin-polarised, light settings): 14 to 16 s each on 4 vCPUs (Intel Xeon).", "r²SCAN+U relaxation (12 atoms, 36 k-points, spin-polarised, 6 steps): 2.2 min on 4 vCPUs (Intel Xeon).", "r²SCAN+U single point with band energies, 2 runs (12 atoms, 200 k-points, spin-polarised): 30 s (bands at 50 k-points) and 40 s (bands at 43 k-points) on 16 vCPUs (Intel Xeon).", "r²SCAN+U single point with band energies (12 atoms, 3×3×3 k-mesh, bands at 15 k-points, spin-polarised): 44 s on 4 vCPUs (Intel Xeon).", "r²SCAN+U+SOC single point with band energies, 2 runs (12 atoms, 3×3×3 k-mesh): 31 s (bands at 15 k-points) and 2.9 min (with a search for the band edges over many further k-points) on 16 vCPUs (Intel Xeon).", "Together these used 2.1 vCPU-hours."]}}